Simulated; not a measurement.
{"formula": "Zr5CSb3", "space_group": "P6_3/mcm", "property": "phonon spectrum", "method": {"name": "harmonic phonons by finite displacements in r²SCAN", "program": "The DFT code for the forces and phonopy 4.13 for the interpolation, with our own scripts for the force constants and sums", "known_error": "In our tests on crystals that r²SCAN makes metals without moments, the entropy at 298 K was typically 2% from the measured one and at worst 13% too low (13 crystals), the highest optical frequency at Γ, without any longitudinal shift, typically 4% and at worst 14% (14), and the zone's boundary wasn't tested."}, "notes": ["The force constants are from frozen waves at 4 distinct wavevectors, on a superlattice that is at least 11 Å across.", "The electrons are smeared by 0.15 eV, which weakens any anomaly that comes from the Fermi surface.", "The sums over the modes are given whether or not the crystal survives to each temperature, and leave out anharmonicity, thermal expansion and the electrons' part.", "The k-points can move a metal's low modes far: in our tests a denser mesh raised one by half in one metal, and made a large imaginary one real in another.", "An instability that the Fermi surface causes between the calculated wavevectors could be missed, as could a weak one to a uniform strain.", "The Debye temperature is that of a Debye spectrum with the same mean frequency, and can lie far from the usual one, which rests on the sound waves.", "The dispersion's lines are in the reciprocal axes of the conventional cell, and run from Γ up to the wave that doubles the primitive cell. A point with * is interpolated, which is least sure for the lowest branches, and can make a real mode imaginary.", "The values leave out spin–orbit coupling."], "values": {"has_imaginary_modes": false, "highest_frequency_cm-1": 608, "optical_frequencies_at_gamma_cm-1": [77, 86, 86, 88, 88, 94, 94, 106, 106, 112, 112, 120, 127, 130, 134, 134, 143, 148, 148, 148, 152, 154, 157, 157, 159, 159, 172, 180, 180, 183, 188, 192, 192, 202, 202, 207, 211, 213, 213, 215, 215, 225, 225, 262, 273, 404, 404, 423, 451, 451, 608], "frequencies_at_zone_boundary_cm-1": {"M": [54, 63, 66, 71, 80, 92, 95, 98, 99, 104, 105, 105, 107, 119, 121, 122, 124, 125, 128, 133, 134, 142, 146, 146, 149, 150, 155, 161, 163, 176, 179, 183, 189, 193, 194, 197, 199, 203, 207, 208, 208, 211, 215, 216, 226, 227, 265, 269, 397, 407, 414, 437, 445, 604], "A": [71, 71, 71, 71, 98, 98, 98, 98, 104, 104, 104, 104, 109, 109, 116, 116, 119, 119, 122, 122, 122, 122, 146, 146, 152, 152, 152, 152, 189, 189, 192, 192, 192, 192, 201, 201, 209, 209, 209, 209, 211, 211, 219, 219, 219, 219, 223, 223, 427, 427, 427, 427, 520, 520], "L": [83, 83, 87, 87, 93, 93, 98, 98, 99, 99, 105, 105, 106, 106, 113, 113, 115, 115, 125, 125, 133, 133, 138, 138, 151, 151, 155, 155, 179, 179, 187, 187, 196, 196, 199, 199, 202, 202, 208, 208, 212, 212, 221, 221, 226, 226, 226, 226, 424, 424, 425, 425, 518, 518]}, "dispersion_cm-1": {"(ζ, 0, 0)": {"ζ = 0": [0, 0, 0, 77, 86, 86, 88, 88, 94, 94, 106, 106, 112, 112, 120, 127, 130, 134, 134, 143, 148, 148, 148, 152, 154, 157, 157, 159, 159, 172, 180, 180, 183, 188, 192, 192, 202, 202, 207, 211, 213, 213, 215, 215, 225, 225, 262, 273, 404, 404, 423, 451, 451, 608], "ζ = 1/4*": [32, 35, 60, 75, 86, 91, 91, 91, 94, 95, 99, 105, 111, 116, 116, 129, 129, 130, 132, 137, 139, 146, 147, 148, 148, 152, 159, 164, 173, 174, 181, 182, 183, 189, 189, 192, 202, 205, 207, 208, 211, 212, 215, 215, 226, 227, 263, 272, 401, 406, 419, 444, 448, 606], "ζ = 1/2": [54, 63, 66, 71, 80, 92, 95, 98, 99, 104, 105, 105, 107, 119, 121, 122, 124, 125, 128, 133, 134, 142, 146, 146, 149, 150, 155, 161, 163, 176, 179, 183, 189, 193, 194, 197, 199, 203, 207, 208, 208, 211, 215, 216, 226, 227, 265, 269, 397, 407, 414, 437, 445, 604]}, "(ζ, ζ, 0)": {"ζ = 0": [0, 0, 0, 77, 86, 86, 88, 88, 94, 94, 106, 106, 112, 112, 120, 127, 130, 134, 134, 143, 148, 148, 148, 152, 154, 157, 157, 159, 159, 172, 180, 180, 183, 188, 192, 192, 202, 202, 207, 211, 213, 213, 215, 215, 225, 225, 262, 273, 404, 404, 423, 451, 451, 608], "ζ = 1/3*": [56, 65, 65, 72, 84, 84, 93, 101, 101, 107, 107, 109, 118, 118, 118, 118, 128, 128, 134, 137, 138, 138, 139, 139, 144, 147, 147, 161, 161, 176, 178, 182, 187, 194, 197, 197, 203, 203, 208, 208, 209, 209, 217, 220, 220, 229, 267, 267, 402, 402, 412, 440, 440, 603], "ζ = 1/2": [54, 63, 66, 71, 80, 92, 95, 98, 99, 104, 105, 105, 107, 119, 121, 122, 124, 125, 128, 133, 134, 142, 146, 146, 149, 150, 155, 161, 163, 176, 179, 183, 189, 193, 194, 197, 199, 203, 207, 208, 208, 211, 215, 216, 226, 227, 265, 269, 397, 407, 414, 437, 445, 604]}, "(0, 0, ζ)": {"ζ = 0": [0, 0, 0, 77, 86, 86, 88, 88, 94, 94, 106, 106, 112, 112, 120, 127, 130, 134, 134, 143, 148, 148, 148, 152, 154, 157, 157, 159, 159, 172, 180, 180, 183, 188, 192, 192, 202, 202, 207, 211, 213, 213, 215, 215, 225, 225, 262, 273, 404, 404, 423, 451, 451, 608], "ζ = 1/4*": [40, 40, 68, 85, 85, 87, 88, 88, 98, 98, 105, 105, 114, 114, 118, 121, 121, 121, 129, 139, 142, 142, 151, 151, 151, 154, 156, 156, 166, 171, 181, 181, 189, 194, 201, 201, 204, 204, 207, 209, 210, 210, 214, 214, 225, 225, 247, 258, 411, 411, 444, 444, 452, 583], "ζ = 1/2": [71, 71, 71, 71, 98, 98, 98, 98, 104, 104, 104, 104, 109, 109, 116, 116, 119, 119, 122, 122, 122, 122, 146, 146, 152, 152, 152, 152, 189, 189, 192, 192, 192, 192, 201, 201, 209, 209, 209, 209, 211, 211, 219, 219, 219, 219, 223, 223, 427, 427, 427, 427, 520, 520]}}, "density_of_states": {"bin_width_cm-1": 40, "percent_of_modes": [0, 5, 25, 22, 15, 20, 3, 0, 0, 0, 7, 2, 0, 0, 1, 0]}, "mean_frequency_cm-1": 186, "mean_frequency_by_element_cm-1": {"Zr": 161, "C": 447, "Sb": 140}, "debye_temperature_of_the_mean_frequency_K": 356, "widest_gap_cm-1": 124, "branch_groups": [{"branches": 48, "range_cm-1": [0, 273], "kinetic_energy_percent": {"Zr": 62, "Sb": 37}}, {"branches": 6, "range_cm-1": [397, 608], "kinetic_energy_percent": {"C": 98}}], "zero_point_energy_meV_per_atom": 34.5, "vibrational_free_energy_meV_per_atom": {"50 K": 34, "100 K": 31, "200 K": 13, "298 K": -16, "600 K": -145, "1000 K": -376}, "vibrational_entropy_J_per_K_mol_atoms": {"50 K": 2.9, "100 K": 10.5, "200 K": 23.3, "298 K": 32.1, "600 K": 48.8, "1000 K": 61.4}, "isochoric_heat_capacity_J_per_K_mol_atoms": {"50 K": 6.8, "100 K": 15.2, "200 K": 21.1, "298 K": 23.0, "600 K": 24.4, "1000 K": 24.7}, "isochoric_specific_heat_at_298_K_J_per_g_K": 0.248, "mean_on_site_force_constant_N_per_m": {"Zr": 156, "C": 146, "Sb": 157}, "rms_displacement_along_one_axis_at_298_K_Å": {"Zr": 0.072, "C": 0.076, "Sb": 0.07}, "rms_displacement_along_one_axis_at_0_K_Å": {"Zr": 0.036, "C": 0.058, "Sb": 0.034}, "rms_displacement_by_axis_at_298_K_Å": {"Zr": {"c": 0.077, "perpendicular to c": 0.069}, "C": {"c": 0.07, "perpendicular to c": 0.078}, "Sb": {"c": 0.08, "perpendicular to c": 0.065}}}, "structure": {"cell": {"a": 8.406, "c": 5.871}, "sites": [["Zr", "4d", "1/3", "2/3", 0], ["Zr", "6g", 0.2202, 0, 0.25], ["C", "2b", 0, 0, 0], ["Sb", "6g", 0.5958, 0, 0.25]], "relaxed_in": "r²SCAN", "starting_structure": "a calculated one from the Materials Project"}, "ground_state": {"method": "r²SCAN", "program": "dft", "energy_above_hull_meV_per_atom": 0, "magnetic_order": "none"}, "notes_on_the_results": {"notes": ["The zone's boundary is listed only where a wave doubles the cell. The softest mode there has 64% of its kinetic energy on Sb and 36% on Zr, and moves the atoms mostly along c. Sb moves furthest."]}, "run_times": {"this_property": ["r²SCAN single point, 30 runs: from 32 s (18 atoms, 360 k-points) to 6.1 min (36 atoms, 180 k-points) on 16 vCPUs (Intel Xeon), summing to 1.9 h.", "phonopy, phonon spectrum and thermal properties from given force constants (18 atoms): 2 s on 4 vCPUs (Intel Xeon).", "phonopy, phonon density of states from given force constants (18 atoms): 1 s on 4 vCPUs (Intel Xeon).", "phonopy, phonon dispersion from given force constants (18 atoms): 1 s on 4 vCPUs (Intel Xeon).", "Together these used 31 vCPU-hours."]}}